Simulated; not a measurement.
{"formula": "Ca3BiP", "space_group": "Pnma", "property": "effective masses", "method": {"name": "r²SCAN+rVV10 without spin–orbit coupling or phonons, as the bare bands' conductivity masses, averaged over each edge's carriers at 300 K", "program": "The DFT code and BoltzTraP2 26.3.1", "known_error": "Without spin–orbit coupling, masses in compounds of Tl, Pb, Bi, Po or At can be far off, and in our tests on two lead chalcogenides were about four times the measured ones or more."}, "notes": ["A carrier's mass is the harmonic mean over directions.", "The distance to the next band is the least at one k-point, among the states within 0.1 eV of the edge.", "A density-of-states mass gives the effective density of states at 300 K, and can lie under the conductivity mass where a band isn't parabolic.", "Spin–orbit coupling on its heavy atoms can change the masses markedly.", "The remaining notes are on the crystal's structure and ground state.", "Without spin–orbit coupling, the gap in r²SCAN+rVV10 of a compound of Pb, Bi or Po can be far wider than the real one, as it is in PbTe and Bi₂Te₃.", "With spin–orbit coupling a gap in r²SCAN+rVV10 is usually too narrow, so it needn't be nearer the real one than the gap without."], "structure": {"cell": {"a": 7.785, "b": 10.643, "c": 7.479}, "sites": [["Ca", "4c", 0.0385, 0.25, 0.0992], ["Ca", "8d", 0.1986, 0.0506, 0.6961], ["Bi", "4c", 0.4391, 0.25, 0.9842], ["P", "4a", 0, 0, 0]], "relaxed_in": "r²SCAN+rVV10", "starting_structure": "a calculated one from the Open Quantum Materials Database"}, "values": {"electron_mass_mₑ": 0.39, "electron_masses_by_direction_mₑ": {"along a": 0.29, "along c": 0.37, "along b": 0.64}, "electron_density_of_states_mass_mₑ": 0.35, "effective_density_of_conduction_states_at_300_K_per_cm3": 5.1e+18, "conduction_bottom_at": "Γ", "distance_to_the_next_conduction_band_eV": 0.0, "hole_mass_mₑ": 0.64, "hole_masses_by_direction_mₑ": {"along b": 0.41, "along a": 0.67, "along c": 1.3}, "hole_density_of_states_mass_mₑ": 0.72, "effective_density_of_valence_states_at_300_K_per_cm3": 1.5e+19, "valence_top_at": "Γ", "distance_to_the_next_valence_band_eV": 0.0}, "ground_state": {"method": "r²SCAN+rVV10", "program": "dft", "energy_above_hull_meV_per_atom": 0, "magnetic_order": "none"}, "run_times": {"this_property": ["r²SCAN+rVV10 single point with band energies, 6 runs (20 atoms, 3×3×3 k-mesh): from 16 s (bands at 26 k-points) to 49 s (bands at 320 k-points) on 16 vCPUs (AMD EPYC), summing to 3.5 min.", "BoltzTraP2, band interpolation and Boltzmann transport (20 atoms, 10 bands, 338 irreducible k-points): 7 s on 4 vCPUs (Intel Xeon).", "Together these used 56 vCPU-minutes."]}}